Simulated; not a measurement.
{"formula": "ZrAu6Al2", "space_group": "P-3m1", "property": "Bader charges", "method": {"name": "r²SCAN, with Bader's analysis of the density", "program": "our DFT code", "known_error": "In our tests on over 100 crystals, our DFT code's and VASP's mean charges of an element differed by 0.01 e in the median, and by about 0.3 e at most, in perchlorates, where our DFT code's match a calculation with all the electrons."}, "notes": ["Sites are numbered by element in the order of the structure's list, and are given only where an element's atoms differ by 0.05 e or more.", "A Bader charge is not an oxidation state: in a salt it's usually smaller, and in an alloy it also counts how the atoms share the space.", "Our own script averages the atoms' charges, and gives any maximum of the density on a bond between two like atoms of a non-metal or metalloid to those atoms.", "Electrons between the atoms, as in an electride, count as an atom's unless the density has a maximum there.", "The values leave out spin–orbit coupling."], "structure": {"cell": {"a": 4.524, "c": 9.051}, "sites": [["Zr", "1a", 0, 0, 0], ["Au", "2c", 0, 0, 0.3224], ["Au", "2d", "1/3", "2/3", 0.1479], ["Au", "2d", "1/3", "2/3", 0.5262], ["Al", "2d", "1/3", "2/3", 0.8073]], "relaxed_in": "r²SCAN", "starting_structure": "a calculated one from the Alexandria database"}, "values": {"mean_charges_e": {"Zr": 1.73, "Au": -0.86, "Al": 1.72}, "charges_of_unlike_sites_e": {"Au1": -0.52, "Au2": -1.71, "Au3": -0.35}, "mean_basin_volumes_Å3": {"Zr": 13.6, "Au": 21.9, "Al": 7.7}}, "ground_state": {"method": "r²SCAN", "program": "our DFT code", "energy_above_hull_meV_per_atom": 97, "magnetic_order": "none"}, "run_times": {"this_property": ["Our DFT code, r²SCAN single point with Bader charges (9 atoms, 726 k-points): 30 s on 4 vCPUs (Intel Xeon)."]}}